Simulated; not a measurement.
{"formula": "Sr2IrGe2", "space_group": "C2/m", "property": "electric field gradients and quadrupole couplings", "method": {"name": "r²SCAN", "program": "dft", "known_error": "These runs use's own PAW data, which differ from the ground state's."}, "notes": ["The gradients are for atoms at rest. Vzz is the tensor's principal value of largest size. A coupling is the size of eQVzz/h, for the isotope's tabulated quadrupole moment Q (Stone, IAEA, INDC(NDS)-0833, 2021). A site's number counts its element's sites in the structure's order.", "Spin–orbit coupling is left out, which can move the gradients at and beside Ir. In our tests it moved some heavy elements' by next to nothing, and Bi's in Bi₂Se₃ by over half."], "caution": "Some of these results are doubtful; see the notes after them.", "structure": {"cell": {"a": 11.689, "b": 4.448, "c": 10.921, "beta": 118.63}, "sites": [["Sr", "4i", 0.0034, 0, 0.1658], ["Sr", "4i", 0.1857, 0, 0.6059], ["Ir", "4i", 0.2843, 0, 0.1581], ["Ge", "4i", 0.3091, 0, 0.9341], ["Ge", "4i", 0.4973, 0, 0.6234]], "relaxed_in": "r²SCAN", "starting_structure": "a calculated one from the Alexandria database"}, "values": {"sites": {"Sr1": {"Vzz_1e21_V_per_m2": -4.83, "asymmetry": 0.26, "isotope": "87Sr", "quadrupole_coupling_size_MHz": 35.6, "highest_NQR_line_MHz": 5.9}, "Sr2": {"Vzz_1e21_V_per_m2": -2.42, "asymmetry": 0.97, "isotope": "87Sr", "quadrupole_coupling_size_MHz": 17.8, "highest_NQR_line_MHz": 2.73}, "Ir": {"Vzz_1e21_V_per_m2": 16.6, "asymmetry": 0.07, "Vzz_axis": "at 86° to its shortest bond (to Ge)", "isotope": "191Ir", "quadrupole_coupling_size_MHz": 327, "highest_NQR_line_MHz": 164}, "Ge1": {"Vzz_1e21_V_per_m2": -11.1, "asymmetry": 0.54, "isotope": "73Ge", "quadrupole_coupling_size_MHz": 52.5, "highest_NQR_line_MHz": 8.55}, "Ge2": {"Vzz_1e21_V_per_m2": 9.19, "asymmetry": 0.06, "isotope": "73Ge", "quadrupole_coupling_size_MHz": 43.6, "highest_NQR_line_MHz": 7.26}}}, "ground_state": {"method": "r²SCAN", "program": "dft", "energy_above_hull_meV_per_atom": 49, "magnetic_order": "none"}, "notes_on_the_results": {"notes": ["By Löwdin's projections in the DFT code, Ir's d orbitals hold 8.11 electrons, and dxy + dx²−y² − (dxz + dyz)/2 − dz² is −0.12, with z along the axis of Vzz. These counts move charge from anions to cations, so they compare only between sites with like neighbours, and to about 0.03 electron. A positive imbalance makes Vzz more positive, but uneven p orbitals, which aren't counted, often outweigh it.", "The gradient at Ir is less sure than the known error says.", "At Sr1, Sr2, Ge1 and Ge2, a coarser mesh of k-points may change the gradient by up to a quarter, or by 0.04 × 10²¹ V/m² where it is small.", "Where the asymmetry is near 1, Vzz's sign and axis say little."]}, "run_times": {"this_property": ["r²SCAN single point with electric field gradients (10 atoms, 1,512 k-points): 1.9 min on 16 vCPUs (Intel Xeon).", "r²SCAN single point with electric field gradients on a coarser k-mesh as a check (10 atoms, 810 k-points): 2.7 min on 4 vCPUs (Intel Xeon).", "r²SCAN single point (10 atoms, 432 k-points): 22 s on 16 vCPUs (AMD EPYC).", "Together these used 48 vCPU-minutes."]}}